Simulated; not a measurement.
{"formula": "SnSe3", "space_group": "P2_1/m", "property": "electric field gradients and quadrupole couplings", "method": {"name": "r²SCAN+rVV10", "program": "dft", "known_error": "In our tests on 74 crystals, 83 quadrupole couplings of various elements lay typically 10% from the measured ones, and within 25% four times in five, though small ones can be far off."}, "notes": ["The gradients are for atoms at rest. Vzz is the tensor's principal value of largest size. A site's number counts its element's sites in the structure's order.", "Spin–orbit coupling is left out, which can move the gradients at and beside Sn. In our tests it moved some heavy elements' by next to nothing, and Bi's in Bi₂Se₃ by over half."], "caution": "Some of these results are doubtful; see the notes after them.", "structure": {"cell": {"a": 5.82, "b": 4.111, "c": 9.553, "beta": 107.5}, "sites": [["Sn", "2e", 0.2105, 0.25, 0.402], ["Se", "2e", 0.689, 0.25, 0.3891], ["Se", "2e", 0.7128, 0.25, 0.95], ["Se", "2e", 0.9953, 0.25, 0.8378]], "relaxed_in": "r²SCAN+rVV10", "starting_structure": "a calculated one from the Alexandria database"}, "values": {"sites": {"Sn": {"Vzz_1e21_V_per_m2": -2.89, "asymmetry": 0.89}, "Se1": {"Vzz_1e21_V_per_m2": -7.5, "asymmetry": 0.89, "Vzz_axis": "at 48° to its shortest bond (to Sn)"}, "Se2": {"Vzz_1e21_V_per_m2": 34.4, "asymmetry": 0.15, "Vzz_axis": "towards a neighbouring Se"}, "Se3": {"Vzz_1e21_V_per_m2": 21.4, "asymmetry": 0.02, "Vzz_axis": "towards a neighbouring Se"}}}, "ground_state": {"method": "r²SCAN+rVV10", "program": "dft", "energy_above_hull_meV_per_atom": 153, "magnetic_order": "none"}, "notes_on_the_results": {"notes": ["By Löwdin's projections, Se1's p orbital along the axis of Vzz holds 1.57 electrons, and the two across it 1.46 each on average; Se2's p orbital along the axis of Vzz holds 1.05 electrons, and the two across it 1.54 each on average; Se3's p orbital along the axis of Vzz holds 1.11 electrons, and the two across it 1.46 each on average. These counts move charge from anions to cations, so they compare only between sites with like neighbours, and to about 0.03 electron. In our tests such counts followed large changes of a gradient, but not always those of about 10%.", "At Sn, a coarser mesh of k-points may change the gradient by up to a quarter, or by 0.04 × 10²¹ V/m² where it is small.", "Where the asymmetry is near 1, Vzz's sign and axis say little."]}, "run_times": {"this_property": ["r²SCAN+rVV10 single point with electric field gradients, 2 runs (8 atoms): 15 s (880 k-points) and 31 s (1,848 k-points) on 16 vCPUs (AMD EPYC).", "r²SCAN+rVV10 single point (8 atoms, 432 k-points): 14 s on 16 vCPUs (AMD EPYC).", "Together these used 16 vCPU-minutes."]}}